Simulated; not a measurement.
{"formula": "Cu2CdGeTe3S", "space_group": "Cm", "property": "point defect", "of": {"defect": "Co on Cu's site"}, "method": {"name": "r²SCAN+rVV10 supercell at one k-point, searched from several starting structures in PBEsol, corrected for its size, and set against HSE06's band edges", "program": "VASP 6.6.1, with our DFT code for the band edges and the permittivity, and pydefect 0.10.1 for the correction", "known_error": "Twenty-nine levels of Ti to Cu, nearly all in tetrahedral semiconductors, were 0.2 eV from measured ones on average, but both in gaps of over 3.5 eV were 0.8 too high; formation energies were 0.5 eV off for Schottky and Frenkel pairs, nearly all in halides, and a like calculation of neutral oxygen vacancies was 0.8 eV off."}, "notes": ["The remaining notes are on the crystal's structure and ground state.", "The ground state's two gaps alone don't show whether spin–orbit coupling has inverted the bands.", "r²SCAN+rVV10 puts Cu's and Ag's filled d levels too high, so such a compound's gap is typically 0.6 to 1.1 eV too narrow, and can close."], "caution": "Some of these results are doubtful; see the notes after them.", "values": {"host_band_gap_eV": 0.76, "stable_charges": [1, 0], "further_charges_may_be_stable": true, "transition_levels": [{"charges": "+1/0", "above_valence_band_eV": 0.38, "below_conduction_band_eV": 0.38}], "formation_energy_with_fermi_level_at_valence_band_top_eV": {"+1": 0.39, "0": 0.77, "-1": 2.12}, "formation_energy_with_fermi_level_in_mid_gap_eV": 0.77, "growth_for_these_energies": {"favours_the_defect": "most", "chemical_potentials_from_elements_at_0_K_eV": {"Co": -0.63, "Cu": -0.27}, "in_equilibrium_with": ["the phases into which the crystal would decompose, in its place", "elemental Te", "solid GeTe from Alexandria", "solid Cu₅Ge₂S₇ (structure by analogy)", "solid Cu₃GeTe₄ (structure by analogy)", "solid Co₂Ge₃S₃ from the Materials Project"]}, "unpaired_electrons": {"+1": 3, "0": 2}, "capture_of_a_carrier": {"charge_before": 1, "captures": "electron", "zero_phonon_line_eV": 0.38, "relaxation_energy_eV": 0.14, "mean_phonon_energy_meV": 16, "huang_rhys_factor": 9.0, "classical_barrier_to_nonradiative_capture_eV": 0.1, "emission_peak_if_radiative_eV": 0.24, "emission_width_at_300_K_eV": 0.2}}, "structure": {"cell": {"a": 8.445, "b": 8.477, "c": 7.086, "beta": 125.56}, "sites": [["Cu", "4b", 0, 0.2242, 0], ["Cd", "2a", 0.4713, 0, 0.4572], ["Ge", "2a", 0.0076, 0, 0.4664], ["Te", "2a", 0.6253, 0, 0.1921], ["Te", "4b", 0.1309, 0.2377, 0.7524], ["S", "2a", 0.0962, 0, 0.2144]], "relaxed_in": "r²SCAN+rVV10", "starting_structure": "a calculated one from the Open Quantum Materials Database"}, "ground_state": {"method": "r²SCAN+rVV10", "program": "our DFT code", "energy_above_hull_meV_per_atom": 34, "magnetic_order": "none"}, "notes_on_the_results": {"notes": ["Charges from +4 to −2 were calculated, in a supercell of 48 atoms whose images lie 11.0 Å apart. There, at one mean-value k-point, away from Γ, VASP relaxed 37 defect structures with PBEsol, and then, with r²SCAN+rVV10, the best at each charge that the defect held. A relaxation stops, often at its first step in the second functional, once it is predicted to gain under 4 meV more in the first or 8 meV in the second, and that gain is counted. One that runs out of steps may have up to 50 meV left. The size correction (after Kumagai and Oba) uses a static permittivity of 12.4 to 13.9 by axis, from our DFT code's perturbation theory with r²SCAN. That functional gives this crystal a direct gap of only 0.28 eV, so the permittivity is a rough one, from a coarse k-mesh that avoids the points of high symmetry.", "Aligned by the mean electrostatic potential, HSE06's valence-band top lies 0.43 eV below r²SCAN+rVV10's, and its conduction-band bottom 0.12 eV above r²SCAN+rVV10's, whose gap is 0.21 eV with the supercell's settings. These values leave out spin–orbit coupling, which narrows the ground state's gap by 0.08 eV. Unless it is said below, a deep level stays put while those edges move, so its depth changes by that edge's shift.", "At a charge of +1, with three unpaired electrons and 82% of the atoms' spin on one Co, it has 1 S at 2.25 Å and 3 Te at 2.57 to 2.61 Å, where Cu had 1 S at 2.27 Å and 3 Te at 2.56 to 2.60 Å. At a charge of 0, with two unpaired electrons and 93% of the atoms' spin on one Co, it has 1 S at 2.22 Å and 3 Te at 2.56 to 2.59 Å, where Cu had 1 S at 2.27 Å and 3 Te at 2.56 to 2.60 Å.", "These energies put the crystal 34 meV per atom above its competing phases of other formulas, so it is taken as level with them, which narrows the chemical potentials' range or fixes them.", "At a charge of +1 the defect can capture an electron from the conduction-band bottom, which frees 0.38 eV. The atoms then move, by 3.0 amu^½ Å in mass-weighted distance, and give 0.14 eV to phonons, so the emission peaks at 0.24 eV. Of that relaxation, 0.02 eV is the correction for the cell's size, mostly for the ions' polarisation beyond it. The motion and its forces are only those within the cell. By the forces that set off that motion, the phonons' mean energy is 16 meV, and so the Huang–Rhys factor is 9.0. That makes the band 0.11 eV wide at half its height in the cold, and 0.20 eV at 300 K. The two states' parabolas cross 0.10 eV up, which is the classical barrier to capture without light. Any error in HSE06's gap passes into these energies. Stiff modes rule the phonons' mean energy, so the Huang–Rhys factor is a lower bound. This isn't the light of a transition within Co's own d or f shells, which wasn't calculated. In our tests in GaN, this method's emission peaks were 0.15 to 0.9 eV too low.", "At a charge of +4 at least one starting structure didn't settle, or rearranged the whole cell, and is left out. Where Co has a partly filled d or f shell, its levels are less sure, since r²SCAN misplaces such a shell. At a charge of +2 a state with two unpaired electrons lay lowest in PBEsol, but had some of its charge in a band. So the one that was kept, with no unpaired electrons, may be an excited state, and that charge more stable than it seems.", "With the Fermi level at the valence-band top, the formation energy is 1.45 eV at a charge of +2 and 3.81 eV at −2. By these runs those charges are never stable, and in a larger cell the defect may not keep them.", "At a charge of −1, where it isn't stable, the last carriers may be the band's own, which only so small a cell holds near the defect. The level (+1/0) lies inside r²SCAN's own valence band, and would leave the gap if it moved with that edge to HSE06's. Only the nearest neighbours are listed, so longer bonds may be left out."]}, "run_times": {"this_property": ["Our DFT code, r²SCAN single point, 2 runs (8 atoms): 8 s (48 k-points) and 20 s (200 k-points) on 4 vCPUs (AMD EPYC).", "Our DFT code, r²SCAN single point with band energies (8 atoms, 120 k-points, bands at 172 k-points): 15 s on 16 vCPUs (AMD EPYC).", "Our DFT code, r²SCAN single point with band energies, 2 runs (8 atoms): 13 s (120 k-points, bands at 10 k-points) and 16 s (100 k-points, bands at 4 k-points) on 4 vCPUs.", "Our DFT code, HSE06 single point with band energies, 2 runs (8 atoms, 75 k-points): 62 s (bands at 3 k-points) and 2.4 min (bands at 5 k-points) on 16 vCPUs.", "Our DFT code, HSE06 single point (8 atoms, 75 k-points): 70 s on 16 vCPUs (AMD EPYC).", "Our DFT code, r²SCAN DFPT permittivity and Born charges with their ground state (8 atoms, 45 k-points): 10 min on 4 vCPUs (Intel Xeon 6975P-C).", "Our DFT code, r²SCAN DFPT Γ-point phonons with their ground state (8 atoms, 45 k-points): 47 min on 4 vCPUs (Intel Xeon 6975P-C).", "pydefect, finite-size charge corrections, 38 runs: 2 to 3 s each on 4 vCPUs, summing to 1.7 min.", "Its runs, timed or not, include those on the perfect crystal, and any on an element, but not those behind its hull of competing phases."]}}